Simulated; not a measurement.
{"property": "XPS core-level shifts at a defect", "host": "cubic BN", "formula": "BN", "space_group": "F-43m", "defect": "Be on a site of B next to a vacancy of N", "symbol": "Be_B–v_N(+2)", "charge": 2, "series": ["Core-level shifts of Be in cubic BN", "Core-level shifts of the host's atoms around a guest on a site of B next to a vacancy of N in cubic BN"], "method": "Every value is calculated by DFT, and not measured, in the plane-wave PAW program VASP 6.6.1. The cell has 216 sites, on a lattice from r²SCAN in our DFT code, with one mean-value k-point, a cutoff of 410 eV and the PAW files B_GW, Be_GW and N. The start is the lowest state of this charge in an earlier search of many sites, shapes and spins, in r²SCAN and HSE06. Its relaxation is in the meta-GGA r²SCAN, as a closed shell. That state's bonds, charges and core levels are used to choose at most three atoms, within 5.5 Å of the defect. On that structure, r²SCAN, the screened hybrid HSE06 and the GGA PBEsol give each one's binding energy as the difference of two total energies (ΔSCF), without and with a whole core hole. Its electron leaves the cell, the valence electrons relax, and the atoms and the other core electrons are held. The hole has no spin, and there is no spin–orbit coupling. Such an energy holds a constant of the PAW file, so only its shift is given, from a reference in the same supercell. Our own code aligns each cell with the perfect one by its far atoms' core levels, and takes out the potential of a charged defect's images, as Kumagai and Oba's point charges (Phys. Rev. B 89, 195205) in the crystal's calculated static permittivity. Bader charges are from critic2, with the smooth valence density summed in the whole density's basins, so they can differ from all-electron ones. The warm-ups start from neutral atoms' density, which in a charged cell draws a harmless warning from VASP's mixer (BRMIX).", "definitions": "A positive shift is to a higher binding energy. It's that between two peaks of one sample, with one Fermi level, in the limit of few defects. A defect that moves the Fermi level also moves all the peaks together, which isn't counted. A charged defect's own potential is counted, with no screening by free carriers or by a nearby defect of the other sign. The initial-state part is from the Kohn–Sham core level in the ground state, and the screening part is the rest, which is negative where the electrons screen the hole better than at the reference. The final state is the one that an SCF with a closed shell reached, and there are no satellites, widths or intensities. Few atoms lie beside a dilute defect, so a shift doesn't show that its peak could be seen. A small v is a vacancy.", "lab_check": "This method missed its lab check, whose mark was a mean miss of 25%. On 36 shifts of a host's atom with one or two known bonds changed, r²SCAN's mean miss was 0.63 eV, or 56% of the measured shifts' mean size (59% in HSE06 and 52% in PBEsol). Of the 34 that were measured at 0.3 eV or more, it gave 33 the right sign and 1 almost no shift, but it gave the smaller shift of Si–H in silicon the wrong sign. All are lines of O, C, Si, Ge or As, so no metal's line was checked, and none was measured at a lone defect in a bulk crystal. They are of the same bond at a surface, at an interface or in a film, where its strain, screening and charge differ. Our shift was too large in 13 of the 14 where our defect was charged (mostly O–H), and too small in 15 of the 22 where it was neutral. On 6 shifts between two forms of a guest, mostly in heavily doped or implanted samples, r²SCAN's mean miss was 2.55 eV (89%), with every sign right. Most of that miss is from two shifts in SiO₂ between forms of opposite charge, which it made about 2.5 times too large.", "known_error": "In our tests in r²SCAN, a cell about twice as large moved 35 shifts at 16 charged defects by a mean 0.02 eV (1.5% of their mean size) and at most 0.08, and 12 shifts at 6 neutral ones by a mean 0.04 eV (6%) and at most 0.15, at a deep defect in silicon. A cutoff of 600 eV with harder PAW files for the light elements moved 20 shifts by a mean 0.01 eV (0.7%). Like atoms' core levels in the perfect cells differ by up to 0.04 eV, and mostly by under 0.01, so a shift of under 0.1 eV means little. Searching 61 defects again, with three times the random moves, found a lower state at 7 of their 183 stable charges (4%).", "notes": ["For Be 1s, r²SCAN's initial-state shifts are rough, and so are its screening parts. The whole shifts aren't affected.", "In our test on one pair of gas molecules, the frozen core of this PAW file for B made the B 1s shift 7% larger than all-electron ΔSCF's in PySCF."], "lines": [{"line": "Be 1s", "atom": "Be1", "which": "the defect's own Be", "neighbours_in_r²SCAN": "3 N at 1.57 to 1.58 Å", "Bader_charge_in_r²SCAN_e": 1.66, "against": "the line of Be_B(-1) in the same crystal", "shift_eV": {"r²SCAN": 2.96, "HSE06": 3.05, "PBEsol": 2.95}, "agreement_between_methods": "The three methods agree on the sign. They span 0.10 eV, or 3% of their mean size.", "parts_in_r²SCAN_eV": {"initial_state": 2.82, "screening": 0.14}, "alignment_and_images_included_in_r²SCAN_eV": 1.45, "reference_sites_in_r²SCAN": [{"neighbours": "4 N at 1.65 Å", "Bader_charge_e": 1.66}]}, {"line": "N 1s", "atom": "N4", "which": "the N whose bonds the defect changes most, or one of several such, which is on or near a site of its own, 1.6 Å from the nearest part of the defect", "neighbours_in_r²SCAN": "3 B at 1.52 to 1.57 Å and 1 Be at 1.58 Å", "Bader_charge_in_r²SCAN_e": -2.26, "against": "the line of N in the perfect crystal", "shift_eV": {"r²SCAN": 0.33, "HSE06": 0.33, "PBEsol": 0.33}, "agreement_between_methods": "The three methods agree on the sign. They span 0.00 eV, or 0% of their mean size.", "parts_in_r²SCAN_eV": {"initial_state": 0.26, "screening": 0.07}, "alignment_and_images_included_in_r²SCAN_eV": 0.9, "reference_sites_in_r²SCAN": [{"neighbours": "4 B at 1.56 Å", "Bader_charge_e": -2.19}]}, {"line": "B 1s", "atom": "B5", "which": "the B whose bonds the defect changes most, or one of several such, which is on or near a site of its own, 1.9 Å from the nearest part of the defect", "neighbours_in_r²SCAN": "3 N at 1.46 to 1.47 Å", "Bader_charge_in_r²SCAN_e": 2.18, "against": "the line of B in the perfect crystal", "note": "With the hole the far atoms feel only part of the charge that they do of a hole in the perfect crystal (64% in PBEsol). So some charge may have fallen towards that hole, or another final state may lie close by, and this shift is less sure.", "shift_eV": {"r²SCAN": 1.81, "HSE06": 2.05, "PBEsol": 1.64}, "agreement_between_methods": "The three methods agree on the sign. They span 0.41 eV, or 22% of their mean size.", "parts_in_r²SCAN_eV": {"initial_state": 2.09, "screening": -0.28}, "alignment_and_images_included_in_r²SCAN_eV": 0.89, "reference_sites_in_r²SCAN": [{"neighbours": "4 N at 1.56 Å", "Bader_charge_e": 2.19}]}], "structure_in_r²SCAN": {"shape": "One Be lies on a 4-fold site of B, with 3 N at 1.57 to 1.58 Å. A 4-fold site of N is empty, 1.85 Å from the Be.", "largest_force_eV_per_Å": 0.02, "triplet_above_the_closed_shell_at_this_structure_and_k_point_eV": 2.13, "nearest_and_most_shifted_atoms": {"columns": "atom, x, y and z (Å from the defect's middle), Bader charge (e), and initial-state shift (eV; B 1s, Be 1s and N 1s) from its own site in the perfect crystal, or for one of the defect's own atoms from its reference", "rows": ["Be1 -0.535 -0.535 -0.535 +1.66 +2.82", "N2 -1.307 0.600 -1.306 -2.26 +0.25", "N3 0.600 -1.307 -1.306 -2.26 +0.25", "N4 -1.306 -1.306 0.601 -2.26 +0.26", "B5 -0.578 1.636 1.636 +2.18 +2.09", "B6 1.636 -0.578 1.636 +2.18 +2.09", "B7 1.636 1.636 -0.577 +2.18 +2.09", "B8 -2.186 -2.186 -0.354 +2.19 +0.83", "B9 -2.186 -0.354 -2.186 +2.19 +0.83", "B10 -0.354 -2.186 -2.186 +2.19 +0.83", "N11 2.321 2.321 0.527 -2.19 +1.78", "N12 0.527 2.321 2.321 -2.19 +1.78", "N13 2.321 0.527 2.321 -2.19 +1.78", "N14 -1.257 0.539 2.328 -2.19 +1.67", "N15 0.539 -1.257 2.328 -2.19 +1.67", "N16 0.539 2.328 -1.257 -2.19 +1.67"]}, "references": {"Be_B(-1)": "One Be lies on a 4-fold site of B, with 4 N at 1.65 Å."}, "primitive_cell_Å": ["1.8049 -1.8049 0.0000", "-1.8049 0.0000 -1.8049", "1.8049 1.8049 0.0000"], "supercell_matrix": [[-3, 0, 3], [-3, 0, -3], [-3, -6, -3]], "nearest_image_Å": 10.8}, "run_times": ["r²SCAN relaxation in VASP, with core levels and a triplet's single point, 2 runs (215 to 216 atoms): 254 to 582 s each on 16 vCPUs (AMD EPYC).", "r²SCAN relaxation of the perfect cell in VASP, with core levels (216 atoms): 154 s on 16 vCPUs (AMD EPYC).", "r²SCAN single point in VASP, and its Bader charges in critic2, 3 runs (215 to 216 atoms): 110 to 168 s each on 16 vCPUs (AMD EPYC, Intel Xeon).", "r²SCAN single points without a core hole and with each, in VASP, from a semilocal warm-up, 4 runs (215 to 216 atoms): 161 to 575 s each on 16 vCPUs (AMD EPYC).", "HSE06 single point without a core hole, in VASP, from a semilocal warm-up, 3 runs (215 to 216 atoms): 357 to 555 s each on 16 vCPUs (Intel Xeon).", "HSE06 single point with a core hole, in VASP, from a semilocal warm-up, 6 runs (215 to 216 atoms): 319 to 569 s each on 16 vCPUs (AMD EPYC, Intel Xeon).", "PBEsol single points without a core hole and with each, in VASP, from a semilocal warm-up, 4 runs (215 to 216 atoms): 101 to 197 s each on 16 vCPUs (AMD EPYC, Intel Xeon).", "PBEsol single point without a core hole, in VASP, from a semilocal warm-up (216 atoms): 150 s on 16 vCPUs (AMD EPYC)."]}